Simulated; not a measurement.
{"formula": "Ag3AsS4", "space_group": "P-43n", "property": "second-order optical susceptibility", "method": {"name": "r²SCAN perturbation theory to third order, for the electrons at low frequency with the ions held", "program": "The DFT code, with our own scripts for the figures over directions", "known_error": "The error of these figures isn't known, since our tests against measurement counted no such run."}, "notes": ["The response has local fields but no excitons, and keeps r²SCAN's own gap, which is about 0.7 eV on its k-mesh, though a mesh can miss the band edges.", "A direction in square brackets is a lattice vector's.", "The remaining notes are on the crystal's structure and ground state.", "r²SCAN puts Cu's and Ag's filled d levels too high, so such a compound's gap is typically 0.6 to 1.1 eV too narrow, and can close."], "structure": {"cell": {"a": 7.022}, "sites": [["Ag", "6c", 0.25, 0.5, 0], ["As", "2a", 0, 0, 0], ["S", "8e", 0.18, 0.18, 0.18]], "relaxed_in": "r²SCAN", "starting_structure": "a calculated one from the Open Quantum Materials Database"}, "values": {"powder_d_pm_per_V": null, "largest_d_with_pump_and_harmonic_polarised_alike_pm_per_V": null}, "ground_state": {"method": "r²SCAN", "program": "dft", "energy_above_hull_meV_per_atom": 34, "magnetic_order": "none"}, "notes_on_the_results": {"notes": ["This run failed a check, so its figures are only in these notes, as calculated, and aren't given as values. In r²SCAN the least direct gap is only 0.70 eV, just under our limit of 0.7 eV, below which a response of third order depends strongly on the gap, and may not be converged.", "d = χ⁽²⁾/2 in pm/V, with x, y and z along a, b and c: d₁₄ = +11.0, and symmetry gives the rest.", "Kurtz and Perry's root mean square over orientations, as for a powder, is 9.27 pm/V. With the pump and its harmonic polarised alike, d reaches 12.7 pm/V, along [111].", "The electrons' refractive index at low frequency is 2.728. Miller's ratio, the powder's d over the cube of the mean susceptibility of 6.44, is 0.035 pm/V. The run bounds its own numerical error at 0.04 pm/V in an entry of d.", "The remaining notes are on the crystal's structure and ground state.", "The crystal lies 34 meV per atom above another structure of this formula, a measured one (COD 1509825) in space group Pmn2_1."]}, "run_times": {"this_property": ["r²SCAN DFPT Raman tensors and χ⁽²⁾ with their ground state (16 atoms, 4×4×4 k-mesh, 8×8×8 k-mesh for the density and further k-points of its own for the field's response): 11 min on 16 vCPUs (Intel Xeon)."]}}